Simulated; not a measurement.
{"fragment": "Cu(iPr-amd)", "formula": "CuC8H17N2", "covered_by": "C2H5*, 10 in the cell, or 5.5 a nm²", "abbreviations": {"iPr-amd": "N,N'-diisopropylacetamidinate, C8H17N2"}, "face": "θ-CuAl₂(001)", "about": "Part of a network of reactions for the thermal atomic layer deposition of CuAl2 on itself. The slab was cut from the crystal at rev-vdW-DF2's lattice (a = 6.044, c = 4.870 Å), and is 7.1 Å thick, with its lowest 55% of atoms held and Al outermost. In rev-vdW-DF2 it had the lowest surface energy of 29 endings of 9 low-index faces that aren't polar, each in its smallest cell, at chemical potentials midway between those of the film's equilibria with its two neighbouring solids. In rev-vdW-DF2's tests of this slab with Cl, CO and an adatom, a finer k-mesh than the energies' moved an energy of adsorption by up to 0.07 eV (5.8%), a wider cell (where the site was the same) by 0.02 eV (1.8%), and more held layers by 0.10 eV (8.0%), where the percentages are of those energies' mean size. The film is taken to be this form of the crystal, though it may grow in another, or be amorphous.", "method": "Plane-wave PAW DFT in our DFT code. rev-vdW-DF2 made the structures and vibrations, from starts that learned potentials proposed, and r²SCAN+rVV10, optB88-vdW and RPBE are single points on those structures. optB88-vdW is close kin to rev-vdW-DF2, so their agreement shows little. RPBE has no dispersion, so it binds large fragments too weakly, to the slab and to each other. A star marks what is adsorbed. Energies are electronic, with no zero-point energy unless they say so. PET-MAD ran with D3 dispersion. The slab is Al80Cu30, with its lowest 60 atoms held, in a cell of 1.83 nm² by 30 Å, with a dipole correction. Its k-mesh is 2×2 shifted for structures and 3×3 for energies, which are extrapolated from a Gaussian smearing of 0.2 eV. Each energy had a search for lower electronic states. rev-vdW-DF2's also tested for a magnet, and the other methods have spin only where it found one. In a bond or a structure the slab's atoms are marked (s) and the layer's (l), and z is from the slab's highest atom under the layer alone. Atoms count as bonded within 1.22 times the sum of their covalent radii plus 0.1 Å, and hollows of different stacking aren't told apart. Wavenumbers are with the slab held still, so by the reduced mass the stretch of a bond to one of its atoms is too low, by up to about half where that atom is much the lighter. The layer is held still too, so the stretch of a heavy atom's bond to one of its light atoms can be several times too low. The layer's copies are spectators, and whatever the equation names is added to them. Every structure has that same count, which stay whole on the slab but are arranged anew, and its energy is taken against the layer alone, as its own search arranged it, which needn't be the lowest way. What is added can squeeze the spectators into the rest of a small cell, which can cost more than on a wide face at this coverage. Only a metal atom that is added, bare or in a complex, may bond to spectators, and not if one of its ligands is their like. Any other bond to one counts as another species, and so as another step. Whether such a layer would form, or last at a process's temperature, isn't tested here.", "the_layer_alone_in_rev-vdW-DF2": {"copies_by_their_bonds": {"C to 1 Al": 10}, "it_rebuilds_the_face": "It moves atoms of the slab by up to about 1.0 Å."}, "known_errors": ["Against 9 binding energies of H, O and small molecules on Ru, Rh and Ir, derived from measurements, the mean absolute error was 0.33 eV (29% of the mean size) in rev-vdW-DF2, 0.49 (43%) in r²SCAN+rVV10, 0.33 (29%) in optB88-vdW and 0.29 (25%) in RPBE. In rev-vdW-DF2, all of them were too strong. RPBE's error is mostly that of NH₃ and two alkanes, which it binds too weakly or not at all. In rev-vdW-DF2, 7 differences between them of over 0.2 eV (0.61 on average) were 25% off, and 100% had the right sign. So rev-vdW-DF2 missed our pass mark (0.2 eV and 25%, with differences under 50% off and 85% right in sign). Trends between faces are barely tested. No measured case had a halogen, a precursor or a large ligand, or was on Mo or a compound.", "In all 26 whole reactions that were checked against tabulated enthalpies (of metal halides, carbonyls and RuO₄), all four methods put the way from the gaseous precursor to the film too far uphill, by a mean 1.6 to 1.9 eV a molecule (47% to 57% of the mean size). Their spread doesn't show this error, and how it's shared among the steps is unknown.", "That check is of clean faces. Among spectators only two values were checked, water's binding among O on Ru and CO's barrier to burning among O on Rh (with 0.44 of a layer, against the measured 0.5), and the mean absolute error was 0.18 eV (20% of the mean size) in rev-vdW-DF2, 0.33 (37%) in r²SCAN+rVV10, 0.18 (21%) in optB88-vdW and 0.27 (30%) in RPBE. These are too few for a pass.", "A lower arrangement may exist. A fragment that is no step's reactant has seldom had such a start.", "Of 161 random states and tops on covered faces, a search twice as long from another seed found one lower by over 0.1 eV for 29 (18%), by 1.12 eV at most, and only a higher one for 25. It found one for 1 of the 2 that had none.", "In 14 random cases with no spin in the narrower cells, VASP's r²SCAN+rVV10 gave the saddles' heights over their two ends within 0.008 eV of this program's on average (1.0% of their mean size), and 0.04 eV at worst."], "search": "The learned potential PET-MAD relaxed 112 starts, and then 64 changes to the lowest. The starts brought the free molecule down onto the layer or into a hole in it, or took its poses from the clean face, so a lower form may lie behind a barrier. Some were set aside, as one of the slab's atoms left its site (5 starts). Another learned potential relaxed the lowest again. DFT relaxed 6 of the proposed structures. The given state is from one that was taken from the path of a step.", "reaction": "Cu(iPr-amd)(g) → Cu(iPr-amd)*", "its_energy_eV": {"covered": {"rev-vdW-DF2": -2.26, "r²SCAN+rVV10": -2.9, "optB88-vdW": -2.47, "RPBE": 0.93, "range": "3.83 eV, 179% of their mean size (0.64 eV without RPBE)", "signs": "differ, but only by RPBE's"}, "clean": {"rev-vdW-DF2": -4.31, "r²SCAN+rVV10": -4.68, "optB88-vdW": -4.43, "RPBE": -2.87}}, "rise_from_the_clean_face_eV": {"rev-vdW-DF2": 2.05, "r²SCAN+rVV10": 1.78, "optB88-vdW": 1.96, "RPBE": 3.8, "range": "2.02 eV, 84% of their mean size (0.27 eV without RPBE)", "signs": "agree"}, "entrance": "PET-MAD pressed the molecule through the layer onto the slab and lifted it off in several ways, and DFT relaxed only the highest point of the lowest one or two, with the height of its centre held and springs that keep its bonds from stretching far, which can raise it. A point whose layer then moved by over 0.8 Å is passed over, so the easiest way in may be lower. It lay 4.8 Å from the slab, and at -0.54 eV against the free molecule in rev-vdW-DF2. So no clear barrier over the gas was seen, but the potential may hide one further in. The layer moved by up to 0.4 Å in that relaxation, so a point further in may lie higher.", "in_rev-vdW-DF2": {"bonded": "Cu to 4 Al and 1 Cu; N to 1 Al", "bonded_on_the_clean_face": "Cu to 4 Al and 1 Cu; N to 1 Al", "bonds_to_the_slab_Å": {"Cu1–Cu(s)": [2.37], "Cu1–Al(s)": [2.51, 2.6, 2.66, 2.73], "N18–Al(s)": [1.95]}, "own_bonds_Å": {"C2–C6": 1.52, "Cu1–N7": 1.96, "C6–N7": 1.33, "N7–C8": 1.48, "C8–C10": 1.51, "C8–C14": 1.53, "C6–N18": 1.35, "N18–C19": 1.5, "C19–C21": 1.55, "C19–C25": 1.52}, "bader_charge_e": -1.0, "bader_charges_e": {"Cu1": -0.31, "C2": 0.02, "C6": 1.0, "N7": -1.11, "C8": 0.34, "C10": 0.02, "C14": 0.02, "N18": -1.34, "C19": 0.32, "C21": 0.01, "C25": 0.02}, "work_function_eV": {"the_layer_alone": 4.19, "with_it": 3.65}, "to_the_nearest_spectators_Å": ["H26–H(l) 1.89", "H28–H(l) 1.90", "H11–H(l) 1.97"], "structure_Å": "Cu1 0.00 0.00 0.80; C2 -2.22 0.41 4.44; H3 -2.12 -0.65 4.70; H4 -3.27 0.68 4.55; H5 -1.64 0.99 5.17; C6 -1.73 0.60 3.02; N7 -0.52 0.16 2.68; C8 0.40 -0.14 3.81; H9 -0.17 -0.57 4.65; C10 1.43 -1.16 3.40; H11 1.84 -0.91 2.41; H12 2.27 -1.18 4.12; H13 1.00 -2.17 3.34; C14 1.07 1.16 4.27; H15 0.33 1.94 4.51; H16 1.72 1.55 3.48; H17 1.68 0.98 5.16; N18 -2.56 1.15 2.09; C19 -3.63 2.09 2.56; H20 -3.79 2.74 1.67; C21 -3.24 3.03 3.73; H22 -3.62 4.04 3.54; H23 -2.15 3.10 3.86; H24 -3.68 2.70 4.68; C25 -4.98 1.45 2.83; H26 -4.98 0.85 3.75; H27 -5.28 0.80 2.00; H28 -5.73 2.23 2.97; Cu(s) -0.15 0.13 -1.56; Al(s) -2.29 0.83 0.19; Al(s) 1.53 1.63 -0.63; Al(s) -1.62 -1.70 -0.61; Al(s) 1.58 -1.49 -0.63; H(l) -4.62 -1.01 3.82; H(l) -6.97 2.86 1.67; H(l) 3.31 0.38 2.17"}, "doubts": ["Some of these results are doubtful; see the notes after them."], "notes_on_the_results": {"doubts": ["Cu(iPr-amd)*, with the layer, moves an atom of the slab by about 1.0 Å, so it doesn't simply lie on the face as that was cut.", "In rev-vdW-DF2 1 of 6 starts of Cu(iPr-amd)* didn't stay as they were. The lowest of those moved an atom of the surface by 1.8 Å, 0.52 eV above the given state."]}, "run_times": ["a search for a fragment's layers with the learned potential PET-MAD (250 atoms): 13,438 s on 16 vCPUs (AMD EPYC).", "anneals by molecular dynamics, and relaxations with a learned potential, and not DFT (180 atoms): 145 s on one shared H100.", "relaxations with a learned potential, and not DFT, 2 runs (180 to 208 atoms): 3 s each on one shared H100.", "rev-vdW-DF2 relaxation of a slab in our DFT code, 11 runs (180 to 208 atoms): 148 to 1,641 s each on 16 vCPUs (AMD EPYC, Intel Xeon).", "rev-vdW-DF2 single point on a slab in our DFT code, with a search for lower electronic states, 3 runs (180 atoms): 55 to 432 s each on 16 vCPUs (AMD EPYC).", "a search for a fragment's poses with the learned potential PET-MAD (138 atoms): 2,123 s on 16 vCPUs (Intel Xeon).", "a search for a fragment's poses among spectators with the learned potential PET-MAD (208 atoms): 9,329 s on 16 vCPUs (Intel Xeon).", "r²SCAN+rVV10 single point on a slab in our DFT code, with a search for lower electronic states (180 atoms): 367 s on 16 vCPUs (AMD EPYC).", "optB88-vdW single point on a slab in our DFT code, with a search for lower electronic states (180 atoms): 122 s on 16 vCPUs (AMD EPYC).", "RPBE single point on a slab in our DFT code, with a search for lower electronic states (180 atoms): 111 s on 16 vCPUs (AMD EPYC).", "rev-vdW-DF2 single point on a slab in our DFT code, with a search for lower electronic states, 2 runs (208 atoms): 213 to 377 s each on 32 vCPUs (AMD EPYC).", "rev-vdW-DF2 force constants of an adsorbate by finite differences in our DFT code, 5 runs (208 atoms): 1,005 to 2,014 s each on 16 vCPUs (AMD EPYC, Intel Xeon).", "r²SCAN+rVV10 single point on a slab in our DFT code, with a search for lower electronic states, 2 runs (208 atoms): 163 to 181 s each on 32 vCPUs (AMD EPYC).", "optB88-vdW single point on a slab in our DFT code, with a search for lower electronic states, 2 runs (208 atoms): 71 to 189 s each on 32 vCPUs (AMD EPYC, Intel Xeon).", "RPBE single point on a slab in our DFT code, with a search for lower electronic states, 2 runs (208 atoms): 55 to 58 s each on 32 vCPUs (AMD EPYC).", "rev-vdW-DF2 relaxation with a molecule's height held in our DFT code, with the learned potential PET-MAD choosing the steps, 2 runs (208 atoms): 308 to 477 s each on 16 vCPUs (AMD EPYC)."]}